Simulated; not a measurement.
{"formula": "HfRe2", "space_group": "P6_3/mmc", "property": "electric field gradients and quadrupole couplings", "method": {"name": "r²SCAN", "program": "dft", "known_error": "In our tests on 74 crystals, 83 quadrupole couplings of various elements lay typically 10% from the measured ones, and within 25% four times in five, though small ones can be far off."}, "notes": ["The gradients are for atoms at rest. Vzz is the tensor's principal value of largest size. A coupling is the size of eQVzz/h, for the isotope's tabulated quadrupole moment Q (Stone, IAEA, INDC(NDS)-0833, 2021). A site's number counts its element's sites in the structure's order. The gradients are calculated with harder PAW data than usual, which can change the gradients at elements other than Re by about a tenth.", "Spin–orbit coupling is left out, which can move the gradients at and beside Hf and Re. In our tests it moved some heavy elements' by next to nothing, and Bi's in Bi₂Se₃ by over half."], "caution": "Some of these results are doubtful; see the notes after them.", "values": {"sites": {"Hf": {"Vzz_1e21_V_per_m2": -1.96, "asymmetry": 0.0, "isotope": "177Hf", "quadrupole_coupling_size_MHz": 160, "highest_NQR_line_MHz": 34.2}, "Re1": {"Vzz_1e21_V_per_m2": -30.0, "asymmetry": 0.0, "Vzz_axis": "along c", "isotope": "187Re", "quadrupole_coupling_size_MHz": 1405, "highest_NQR_line_MHz": 422}, "Re2": {"Vzz_1e21_V_per_m2": -16.6, "asymmetry": 0.76, "Vzz_axis": "at right angles to c", "isotope": "187Re", "quadrupole_coupling_size_MHz": 781, "highest_NQR_line_MHz": 215}}}, "structure": {"cell": {"a": 5.248, "c": 8.604}, "sites": [["Hf", "4f", "1/3", "2/3", 0.0615], ["Re", "2a", 0, 0, 0], ["Re", "6h", 0.828, 0.656, 0.25]], "relaxed_in": "r²SCAN", "starting_structure": "a calculated one from the Materials Project"}, "ground_state": {"method": "r²SCAN", "program": "dft", "energy_above_hull_meV_per_atom": 0, "magnetic_order": "none"}, "notes_on_the_results": {"notes": ["By Löwdin's projections, Re1's d orbitals hold 5.99 electrons, and dxy + dx²−y² − (dxz + dyz)/2 − dz² is −0.03, with z along the axis of Vzz; Re2's d orbitals hold 5.97 electrons, and dxy + dx²−y² − (dxz + dyz)/2 − dz² is +0.07, with z along the axis of Vzz. These counts move charge from anions to cations, so they compare only between sites with like neighbours, and to about 0.03 electron. A positive imbalance makes Vzz more positive, but uneven p orbitals, which aren't counted, often outweigh it.", "At Hf, a coarser mesh of k-points may change the gradient by up to a quarter, or by 0.04 × 10²¹ V/m² where it is small."]}, "run_times": {"this_property": ["r²SCAN single point with electric field gradients (12 atoms, 1,152 k-points, 800 eV cutoff): 42 s on 16 vCPUs (AMD EPYC).", "r²SCAN single point with electric field gradients (12 atoms, 600 k-points, 800 eV cutoff): 78 s on 4 vCPUs (AMD EPYC).", "r²SCAN single point (12 atoms, 600 k-points): 34 s on 4 vCPUs (AMD EPYC).", "Together these used 19 vCPU-minutes."]}}